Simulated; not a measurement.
{"formula": "Mg2ScCr3Se8", "space_group": "R-3m", "property": "lattice thermal conductivity", "of": {"temperature_K": 600}, "method": {"name": "the phonons' Boltzmann equation with three-phonon, four-phonon and isotope scattering but none by spins, and wave-like tunnelling between branches, on forces from r²SCAN", "program": "The DFT code, phono3py 4.13 and FourPhonon 1.3, with our own scripts for the force constants", "known_error": "In our test of r²SCAN near 300 K on 44 crystals that are bonded in three dimensions, it lay typically 13% above single crystals' measured values and 50% above polycrystals', and one in ten was off by a factor of 2. None of those was a metal or a magnet, or held hydrogen."}, "notes": ["The crystal is taken as perfectly ordered, and any mixing of its elements on one kind of site, as in a solid solution, would usually lower the conductivity, and greatly if their masses differ widely.", "The conductivity is a mean over directions, for the perfect lattice as it is at 0 K, whether or not that survives to this temperature.", "The force constants were fitted to the forces in 46 randomly displaced supercells, with Born charges found by perturbation theory with PBEsol+U, on the crystal as relaxed in that, with a U of 2.8 eV on Cr.", "The forces are those of the antiferromagnetic state that was calculated, at 0 K. Heat that the spins carry is left out, and so is their scattering of phonons. That scattering would lower the lattice's part, above all where the spins are disordered. In our test at 300 K, MnF₂, MnO and MnTe, and NiO and Fe₂O₃ with a U, came out at 0.7 to 1.4 times their measured conductivities, but Cr₂O₃ at 3.4 times.", "The strongest bonds set the cubic forces' share, which says little of a loosely held atom.", "The carriers' medians are weighted by the heat that each mode carries, and that of the free path needn't be the product of the other two. These medians follow whichever modes still carry the heat, so more scattering can raise them.", "Branches are counted from the lowest at each wavevector.", "The phonons' mesh has 729 wavevectors, and a listed mode's share of the heat is that of all its equivalent wavevectors together. The modes nearest Γ also stand for the longer waves that the mesh misses, so their shares, and those of the lowest frequencies, depend on the mesh.", "Tunnelling between branches is in the conductivity, and is left out of the shares of the heat and of the medians.", "An element's sites are numbered in the order in which the structure lists them.", "The heat capacity and the diffusivity too are the vibrations' alone.", "Wavevectors q are in the reciprocal axes of the conventional cell.", "The remaining notes are on the crystal's structure and ground state.", "r²SCAN can choose the wrong magnetic order, or give one to a crystal that really has none."], "caution": "The crystal's structure or ground state is in some doubt; see the notes after the results.", "structure": {"cell": {"a": 7.665, "c": 18.763}, "sites": [["Mg", "6c", 0, 0, 0.3758], ["Sc", "3a", 0, 0, 0], ["Cr", "9d", 0.5, 0, 0.5], ["Se", "6c", 0, 0, 0.2376], ["Se", "18h", 0.155, 0.845, 0.0915]], "relaxed_in": "r²SCAN", "starting_structure": "a calculated one, made by putting other elements into a structure from the Materials Project or the Crystallography Open Database and relaxing it with the learned potential PET-OMat"}, "values": {"conductivity_W_per_m_K": 4.4, "conductivity_by_axis_W_per_m_K": {"a": 4.3, "b": 4.3, "c": 4.6}, "isotopically_pure_conductivity_W_per_m_K": 4.5, "conductivity_in_100_nm_grains_W_per_m_K": 2.7, "conductivity_by_axis_within_one_100_nm_grain_W_per_m_K": {"a": 2.6, "b": 2.6, "c": 2.8}, "frequency_below_which_heat_is_carried_in_100_nm_grains_cm-1": {"50%": 53, "90%": 120}, "percent_of_heat_by_the_lowest_three_branches_in_100_nm_grains": 71, "lattice_thermal_diffusivity_mm2_per_s": 2.5, "isochoric_heat_capacity_MJ_per_m3_K": 1.79, "heat_carriers": {"median_free_path_nm": 64, "median_speed_km_per_s": 2.4, "median_lifetime_ps": 19, "percent_of_heat_capacity_that_carries_half_the_heat": 0.72}, "frequency_below_which_heat_is_carried_cm-1": {"50%": 42, "90%": 99}, "percent_of_heat_by_frequency_cm-1": {"0 to 20": 9, "20 to 40": 38, "40 to 60": 27, "60 to 80": 10, "80 to 100": 6, "100 to 120": 4, "120 to 140": 2, "over 140": 4}, "percent_of_heat_by_branch": {"1": 22, "2": 35, "3": 26, "4": 2, "5": 3, "6": 2, "7 to 42": 11}, "modes_that_carry_the_most_heat": [{"branch": 3, "at": "q = (1/9, 0, 0)", "equivalent_wavevectors": 6, "frequency_cm-1": 27, "speed_km_per_s": 4.8, "lifetime_ps": 57, "percent_of_heat": 5.8}, {"branch": 2, "at": "q = (1/9, 0, 0)", "equivalent_wavevectors": 6, "frequency_cm-1": 14, "speed_km_per_s": 2.6, "lifetime_ps": 110, "percent_of_heat": 3.4}, {"branch": 3, "at": "q = (1/9, 0, 1/3)", "equivalent_wavevectors": 6, "frequency_cm-1": 39, "speed_km_per_s": 4.5, "lifetime_ps": 33, "percent_of_heat": 2.8}, {"branch": 3, "at": "q = (0, 0, 1/3)", "equivalent_wavevectors": 2, "frequency_cm-1": 29, "speed_km_per_s": 4.8, "lifetime_ps": 66, "percent_of_heat": 2.7}, {"branch": 1, "at": "q = (1/9, 0, 0)", "equivalent_wavevectors": 6, "frequency_cm-1": 12, "speed_km_per_s": 2.2, "lifetime_ps": 120, "percent_of_heat": 2.5}, {"branch": 2, "at": "q = (1/9, 0, 1/3)", "equivalent_wavevectors": 6, "frequency_cm-1": 22, "speed_km_per_s": 2.7, "lifetime_ps": 80, "percent_of_heat": 2.4}, {"branch": 3, "at": "q = (1/9, 1/9, 1/3)", "equivalent_wavevectors": 12, "frequency_cm-1": 52, "speed_km_per_s": 4.3, "lifetime_ps": 19, "percent_of_heat": 2.3}, {"branch": 1, "at": "q = (0, 1/9, 1/3)", "equivalent_wavevectors": 6, "frequency_cm-1": 21, "speed_km_per_s": 2.6, "lifetime_ps": 76, "percent_of_heat": 2.2}], "heat_capacity_weighted_anharmonic_linewidth_percent_of_frequency": 1.8, "cubic_forces_at_classical_thermal_displacements_percent_of_harmonic": 25, "four_phonon_percent_of_heat_carrying_phonons_scattering": 12, "tunnelling_percent_of_conductivity": 5}, "ground_state": {"method": "r²SCAN", "program": "dft", "energy_above_hull_meV_per_atom": 21, "magnetic_order": "antiferromagnetic"}, "notes_on_the_results": {"notes": ["The conductivity would be 13% higher without four-phonon scattering, and 1% lower in the relaxation-time approximation.", "Our own correction for the longest sound waves, which phono3py's mesh samples poorly, gives 12% of the conductivity.", "The grains' walls are taken to scatter every phonon. The conductivity in grains includes 0.22 W/(m K) of tunnelling, which was calculated again with the walls' scattering added to the modes' widths. The values by axis within one grain include tunnelling.", "Tunnelling isn't calculated again for the mean values without four-phonon scattering and with one isotope of each element, but is held at 0.22 W/(m K).", "By the fitted force constants, the lowest optical mode at Γ is 82 cm⁻¹, with 72% of its kinetic energy on Se (54% on Se2 and 18% on Se1), 14% on Cr and 13% on Sc; and the lowest mode of the waves that double the cell, at q = (1/2, 0, 1/2), is 44 cm⁻¹, moving the atoms mostly along c, with 74% of its kinetic energy on Se (65% on Se2) and 14% on Cr. A mode can be low because its atoms are heavy, so these shares needn't show which atom is held most loosely.", "A separate calculation of its harmonic spectrum, by frozen waves, found no imaginary mode at its own wavevectors.", "The remaining notes are on the crystal's structure and ground state.", "Without a U, the gap in r²SCAN of a compound with moments on an open d shell can be several times too narrow."]}, "run_times": {"this_property": ["Drawing of randomly displaced supercells: 2 s on 4 vCPUs (Intel Xeon).", "r²SCAN single point, 30 runs (spin-polarised): from 61 s (84 atoms, 12 k-points) to 5.1 min (140 atoms, 2×2×2 k-mesh) on 16 vCPUs, summing to 58 min.", "r²SCAN single point, 10 runs (84 atoms, spin-polarised): from 2.0 min to 7.5 min (both of those: 6 k-points) on 4 vCPUs, summing to 36 min.", "r²SCAN single point, 10 runs (spin-polarised): from 5 s (140 atoms, 4 k-points) to 6 s (112 atoms, 6 k-points) on one H100 GPU, summing to 58 s.", "PBEsol+U single point, 3 runs (28 atoms, spin-polarised): from 18 s (25 k-points) to 1.7 min (128 k-points) on 4 vCPUs, summing to 2.4 min.", "PBEsol+U relaxation (28 atoms, 32 k-points, spin-polarised, 5 steps): 46 s on 4 vCPUs (AMD EPYC 9R45).", "PBEsol+U single point with band energies, 3 runs (28 atoms, 64 k-points, spin-polarised): from 46 s (bands at 11 k-points) to 2.2 min (bands at 39 k-points) on 4 vCPUs, summing to 5.0 min.", "PBEsol+U DFPT permittivity and Born charges with their ground state (28 atoms, 32 k-points, 108-point k-mesh for the density and further k-points of its own for the field's response, spin-polarised): 21 s on one H100 GPU.", "phono3py and FourPhonon, phonon Boltzmann transport with three-phonon scattering and randomly sampled four-phonon processes, after a fit of force constants to given forces (14 atoms, 729 three-phonon q-points): 4.8 min on 16 vCPUs (AMD EPYC).", "Together these used 20 vCPU-hours and 79 s of an H100."]}}